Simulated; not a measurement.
{"reaction": "SiMe3(OEt) → SiMe3(OH) + C2H4", "what": "Loss of an alkene from OEt in ethoxytrimethylsilane, in the gas", "ligands": {"Me": "methyl", "OEt": "ethoxo", "OH": "hydroxo"}, "about": "Each species is calculated as one uncharged molecule in vacuum, in its lowest form found, whatever its form in a real solid, liquid or vapour. Molecules are chosen to fill series, and some have never been made.", "series": ["Loss of an alkene from OEt in MMe3(OEt), in the gas", "Loss of an alkene from X in SiMe3X, in the gas", "Loss of an alkene from OEt in Si(OEt)Z3, in the gas"], "method": {"program": "The DFT code, in Gaussian basis sets, with all electrons and scalar relativity (X2C).", "structures": "Shapes, conformers and spins were searched with the learned potential OrbMol-v2. The lowest few of each spin were then relaxed in PBE0-D3(BJ), which also gave the harmonic vibrations. That used x2c-TZVPPall on C and H, and the energies' basis on other atoms.", "energies": "Single points on those structures, each with a search for lower electronic states, in x2c-TZVPPall (quadruple zeta from K on) with added diffuse functions, and with no counterpoise correction. Open shells are unrestricted, and so is a singlet where that lowers it. Each species has the spin that is lowest in ωB97M-V, which is the main method. ωB97M(2) is a double hybrid.", "CCSD(T)": "On restricted Hartree–Fock orbitals, in x2c-TZVPPall, plus MP2's change on going to x2c-QZVPPall with added diffuse functions. Hf to Hg instead have cc-pwCVTZ-PP and cc-pwCVQZ-PP, with core potentials. The valence is correlated, with any shells just under it, and the rest is frozen. It isn't extrapolated to a complete basis.", "thermal_terms": "An ideal gas at 1 bar, of rigid rotors with PBE0-D3(BJ)'s unscaled harmonic vibrations. The entropy of modes under about 100 cm⁻¹ is damped by Grimme's formula. Only one conformer counts, so entropies and free energies of floppy molecules are rough. All the methods share these terms, and the spin–orbit shift.", "charges_and_bond_orders": "Intrinsic charges and spin populations come from the DFT code's own form of intrinsic atomic orbitals, and bond orders are Wiberg–Mayer indices in similar orbitals.", "spin_orbit_coupling": "Only degenerate radicals' first-order lowering is counted, from their PBE0 orbitals, or for a free atom from the DFT code's built-in PBE atom."}, "check_against_measurements": "This kind of step is unchecked, as the check had no such case. On 16 measured enthalpies of reductive elimination (of H2, CH4, SiH4 or a halogen, mostly from groups 13 and 14), ωB97M-V is off by a mean of 11 kJ/mol (3.7%), and passes the marks that were set beforehand.", "check_of_the_search": "Of 139 random reactions that were searched again, with 2.5 times the effort and other random starts, 0 of 263 species and 2 of 32 saddles came out over 4 kJ/mol lower. The largest fall in a barrier was 41 kJ/mol (13%). The reaction enthalpies moved by a mean of 0.1 kJ/mol (0.04%). That leaves out 1 whose repeat hadn't ended.", "products_less_reactants": {"enthalpy_at_298_K_kJ_per_mol": {"ωB97M-V": 57.3, "PBE0-D3(BJ)": 69.3, "r²SCAN-D4": 62.6, "ωB97M(2)": 58.4, "CCSD(T)": 52.2}, "agreement": "The 5 values agree on its sign. They span 17 kJ/mol, or 30% of ωB97M-V's.", "its_parts_kJ_per_mol": {"ωB97M-V electronic energy": 69.4, "spin–orbit shift": 0.0, "PBE0-D3(BJ) zero-point energy": -15.2, "heating to 298 K": 3.1}, "PBE0-D3(BJ)_entropy_at_298_K_J_per_mol_K": 158, "ωB97M-V_Gibbs_energy_at_1_bar_kJ_per_mol": {"298 K": 10, "500 K": -24, "700 K": -59}, "D3(BJ)_dispersion's_part_of_PBE0's_value_kJ_per_mol": 8.9}, "barrier": {"path": "One step, in the reactant's spin, in which a hydrogen moves from the alkyl group's second carbon to the ligand's donor atom, whose bond to that group breaks. No other mechanism was searched, and one may be faster.", "search": "It's the lowest found in 24 tries with the learned potential OrbMol-v2, refined in PBE0-D3(BJ). It was followed downhill to both sides in PBE0-D3(BJ) too.", "check_against_measurements": "This kind of step is unchecked, as the check had no such case. A check on 9 measured activation energies (of β-hydride elimination from alkyls of B, Al and Ga, and of the decay of SiH4, Si2H6 and GeH4) missed its marks, as only 5 gave a saddle in PBE0. With ωB97M-V added for such saddles, 9 of the same cases give one, and ωB97M-V is off by a mean of 10 kJ/mol (6.3%), and most on Si2H6, whose saddle lies under its products. Its changes between like molecules are 83% off, and too few are clear for a verdict.", "from_the_separate_reactants_to_the_saddle_without_tunnelling": {"enthalpy_at_298_K_kJ_per_mol": {"ωB97M-V": 267.0, "PBE0-D3(BJ)": 262.9, "r²SCAN-D4": 248.5, "ωB97M(2)": 268.5, "CCSD(T)": 270.3}, "agreement": "The 5 values agree on its sign. They span 22 kJ/mol, or 8% of ωB97M-V's.", "its_parts_kJ_per_mol": {"ωB97M-V electronic energy": 288.3, "spin–orbit shift": 0.0, "PBE0-D3(BJ) zero-point energy": -21.3, "heating to 298 K": 0.0}, "PBE0-D3(BJ)_entropy_at_298_K_J_per_mol_K": 5, "ωB97M-V_Gibbs_energy_at_1_bar_kJ_per_mol": {"298 K": 266, "500 K": 264, "700 K": 262}, "D3(BJ)_dispersion's_part_of_PBE0's_value_kJ_per_mol": -1.0}, "saddle_in_PBE0-D3(BJ)": {"imaginary_wavenumber_cm⁻¹": 1956, "breaking": [{"bond": "C–H", "length_Å": 1.374, "order": 0.41}, {"bond": "O–C", "length_Å": 1.912, "order": 0.45}], "forming": [{"bond": "O–H", "length_Å": 1.285, "order": 0.36}], "moving_hydrogen's_intrinsic_charge_e": 0.34, "centre's_intrinsic_charge_e": 1.38, "atoms_Å": "Si 0.000 0.000 0.000; C 1.162 -1.045 -1.038; H 1.998 -0.446 -1.409; H 1.586 -1.874 -0.465; H 0.645 -1.466 -1.904; C 0.921 0.637 1.498; H 1.783 1.241 1.205; H 1.287 -0.187 2.115; H 0.270 1.256 2.119; C -0.647 1.418 -1.029; H -1.194 1.049 -1.900; H -1.327 2.042 -0.446; H 0.170 2.050 -1.388; C -2.132 -3.173 0.196; C -1.260 -2.698 1.189; O -1.287 -0.911 0.510; H -1.941 -1.842 -0.087; H -1.725 -3.783 -0.601; H -3.170 -3.342 0.456; H -1.620 -2.421 2.171; H -0.193 -2.870 1.119"}}, "rates": {"method": "Transition-state theory for this one path, with no tunnelling or recrossing. It's capped where the step or its reverse would outrun the collisions of hard spheres 5 Å across. It's the forward rate alone, in the high-pressure limit, so a small molecule at a reactor's pressure can be far slower, and a surface far faster. The rates aren't checked against measurements, and an error of 10 kJ/mol changes one 8-fold at 300 °C. The methods share their entropies, whose error can be tenfold too, and isn't in the spread.", "200 °C": {"log10_of_the_rate_per_s": {"ωB97M-V": -16.2, "PBE0-D3(BJ)": -15.7, "r²SCAN-D4": -14.2, "ωB97M(2)": -16.4, "CCSD(T)": -16.6}, "spread_across_methods_in_powers_of_ten": 2.4, "in_ωB97M-V": {"set_by": "the saddle", "ΔH_kJ_per_mol": 268, "log10_of_the_prefactor_of_exp(−ΔH/RT)_per_s": 13.4}}, "300 °C": {"log10_of_the_rate_per_s": {"ωB97M-V": -10.9, "PBE0-D3(BJ)": -10.6, "r²SCAN-D4": -9.3, "ωB97M(2)": -11.1, "CCSD(T)": -11.2}, "spread_across_methods_in_powers_of_ten": 2.0, "in_ωB97M-V": {"set_by": "the saddle", "ΔH_kJ_per_mol": 268, "log10_of_the_prefactor_of_exp(−ΔH/RT)_per_s": 13.5}}, "400 °C": {"log10_of_the_rate_per_s": {"ωB97M-V": -7.2, "PBE0-D3(BJ)": -6.9, "r²SCAN-D4": -5.8, "ωB97M(2)": -7.4, "CCSD(T)": -7.5}, "spread_across_methods_in_powers_of_ten": 1.7, "in_ωB97M-V": {"set_by": "the saddle", "ΔH_kJ_per_mol": 269, "log10_of_the_prefactor_of_exp(−ΔH/RT)_per_s": 13.6}}}, "species": [{"species": "SiMe3(OEt)", "name": "ethoxytrimethylsilane", "formula": "C5H14OSi", "spin": "singlet", "starts_relaxed": {"by the learned potential": 32, "by DFT, until clearly higher": 3}, "in_PBE0-D3(BJ)": {"bonds_to_the_centre": [{"ligand": "Me", "count": 3, "distances_Å": {"Si–C": 1.87}, "bond_order": 0.85, "relaxed_force_constant_N_per_m": 284, "ligand's_intrinsic_charge_e": -0.32}, {"ligand": "OEt", "count": 1, "distances_Å": {"Si–O": 1.655}, "bond_order": 0.77, "relaxed_force_constant_N_per_m": 434, "ligand's_intrinsic_charge_e": -0.46}], "angles_degrees": {"C–Si–C": [109, 111], "C–Si–O": [105, 110]}, "centre's_charge_e": {"intrinsic": 1.39, "Bader": 2.97}, "dipole_moment_D": 0.94, "highest_filled_level_eV": -7.56, "orbital_gap_eV": 7.32, "zero_point_energy_kJ_per_mol": 476.3, "entropy_at_298_K_J_per_mol_K": 431, "strongest_harmonic_infrared_bands_[cm⁻¹,km/mol]": [[859, 210], [876, 125], [977, 99], [1157, 278], [1274, 131]], "atoms_Å": "Si 0.000 0.000 0.000; C 1.432 -0.939 -0.753; H 2.296 -0.283 -0.886; H 1.747 -1.771 -0.119; H 1.164 -1.343 -1.732; C 0.494 0.634 1.689; H 1.338 1.324 1.610; H 0.799 -0.179 2.352; H -0.332 1.166 2.165; C -0.539 1.396 -1.106; H -0.844 1.019 -2.084; H -1.387 1.929 -0.671; H 0.272 2.113 -1.256; C -2.707 -2.814 0.778; C -1.345 -2.174 0.883; O -1.324 -0.986 0.127; H -3.476 -2.138 1.154; H -2.939 -3.048 -0.262; H -2.743 -3.738 1.358; H -1.114 -1.959 1.935; H -0.577 -2.869 0.519"}}, {"species": "SiMe3(OH)", "name": "hydroxytrimethylsilane", "formula": "C3H10OSi", "spin": "singlet", "starts_relaxed": {"by the learned potential": 24, "by DFT, until clearly higher": 1}, "in_PBE0-D3(BJ)": {"bonds_to_the_centre": [{"ligand": "Me", "count": 3, "distances_Å": {"Si–C": 1.87}, "bond_order": 0.85, "relaxed_force_constant_N_per_m": 286, "ligand's_intrinsic_charge_e": -0.32}, {"ligand": "OH", "count": 1, "distances_Å": {"Si–O": 1.661}, "bond_order": 0.79, "relaxed_force_constant_N_per_m": 433, "ligand's_intrinsic_charge_e": -0.47}], "angles_degrees": {"C–Si–C": [109, 111], "C–Si–O": [105, 110]}, "centre's_charge_e": {"intrinsic": 1.41, "Bader": 2.97}, "dipole_moment_D": 1.3, "highest_filled_level_eV": -7.99, "orbital_gap_eV": 7.66, "zero_point_energy_kJ_per_mol": 326.9, "entropy_at_298_K_J_per_mol_K": 370, "strongest_harmonic_infrared_bands_[cm⁻¹,km/mol]": [[743, 62], [858, 114], [888, 249], [929, 90], [1275, 119]], "atoms_Å": "Si 0.000 0.000 0.000; C 1.639 -0.864 0.254; H 2.250 -0.335 0.989; H 1.491 -1.885 0.611; H 2.212 -0.913 -0.675; C -0.991 0.028 1.575; H -0.461 0.569 2.361; H -1.182 -0.986 1.931; H -1.954 0.517 1.418; C 0.304 1.733 -0.632; H -0.638 2.258 -0.802; H 0.889 2.314 0.086; H 0.858 1.723 -1.574; O -0.938 -0.849 -1.076; H -0.595 -0.974 -1.959"}}, {"species": "C2H4", "name": "ethylene", "formula": "C2H4", "smiles": "C=C", "spin": "singlet"}], "run_times": ["search over shapes, conformers and spins, with the learned potential OrbMol-v2, 3 runs (6 to 21 atoms): 14 to 142 s each on 4 vCPUs (AMD EPYC).", "PBE0-D3(BJ) relaxations and vibrations, in the DFT code (21 atoms): 62 s on 8 vCPUs (AMD EPYC).", "single points in four functionals, with PBE0's charges and bond orders, in the DFT code, 2 runs (21 atoms): 52 to 72 s each on 8 vCPUs (AMD EPYC).", "PBE0-D3(BJ) relaxations and vibrations, in the DFT code, 2 runs (6 to 15 atoms): 10 to 35 s each on 4 vCPUs (AMD EPYC).", "single points in four functionals, with PBE0's charges and bond orders, in the DFT code, 2 runs (6 to 15 atoms): 17 to 58 s each on 4 vCPUs (AMD EPYC).", "CCSD(T) in a triple-zeta basis, and MP2 in a quadruple-zeta one, in the DFT code, 3 runs (15 to 21 atoms): 36 to 194 s each on 16 vCPUs (AMD EPYC).", "CCSD(T) in a triple-zeta basis, and MP2 in a quadruple-zeta one, in the DFT code (6 atoms): 5 s on 4 vCPUs (AMD EPYC).", "search for the saddle point, with the learned potential OrbMol-v2 (21 atoms): 180 s on 4 vCPUs (Intel Xeon).", "PBE0-D3(BJ) saddle search and vibrations, in the DFT code (21 atoms): 113 s on 8 vCPUs (AMD EPYC)."]}